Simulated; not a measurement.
{"film": "amorphous In–Ga–Zn oxide (In:Ga:Zn = 1:1:2)", "defect": "one added H", "method": "Plane-wave PAW DFT in VASP 6.6.1, with the potentials In_d, Ga_d_GW, Zn, O and H, at 450 eV, in a periodic amorphous cell of about 72 metal atoms, made self-consistent at the one k-point (¼, ¼, ¼). Each run begins with a rough one in PBEsol, which in a charged cell gives a BRMIX warning, as it starts from neutral atoms. Every run is a single point at a structure that r²SCAN relaxed in our DFT code, in a cell that a learned potential had quenched. A defect's structure is a minimum from a search about one site. It needn't be the lowest there, nor its charge the stable one. The cell has one defect for about 100 O, and a uniform background cancels any charge. Its O are matched to the perfect film's by the least movement, which also names any vacant site, and a distance from the defect is from the nearest of that site and its H. r²SCAN and LAK are meta-GGAs, and HSE06 is a screened hybrid. A shift is a core electron's binding energy, as XPS sees it, less its element's mean in the perfect cell. An initial-state shift has no hole, and is that of the depth of r²SCAN's 1s level, for the metals too. A shift with the hole comes from the cost in total energy of taking an electron from one atom's O 1s, In 3d, Ga 2p or Zn 2p shell and out of the cell, while the valence electrons relax, without spin, and the atoms and the other core electrons are held. That cost less the 1s level's depth is set against its mean over eight O, or two atoms of that metal, drawn at random from the perfect cell, and the difference is added to the initial-state shift. A defect's cell is aligned with the perfect one on the levels of the half of the atoms that lie furthest from the defect. The atoms described are any hydroxyl's O, the nearest metal to any H on metal and, where electrons are trapped, the nearby metal or pair of metals whose spheres gain most s electrons in r²SCAN. Beside an H, those must also match the metals that hold the electrons in our DFT code. If that leaves no O or no metal, the most changed one is added, which is that within 4 Å whose 1s level the defect moves most, up or down. In, Ga and Zn count as bonded to O within 2.65, 2.35 and 2.5 Å, and to H within 2.45, 2.2 and 2.25, and H to O within 1.3.", "film's_making": "The film is modelled by 8 cubic, periodic and stoichiometric cells of 162 atoms, with no surface and no hydrogen of their own. A learned potential cooled each from a melt, at 30 K/ps from 1,900 to 700 K, at no pressure. Most compositions were cooled more slowly, but those like this one then tend to crystallise. r²SCAN relaxed the cells to zero pressure, though a cube keeps a shear stress of about 1 GPa, and aged them: it put a vacancy (neutral, and +2) or a proton at each O, or a hydride beside each metal atom, relaxed, undid that and relaxed again, and kept any form that was over 0.04 eV lower with no O–O or metal–metal bond. A wider search can still find lower ones. A sputtered or ALD film isn't made so, and its structure may differ.", "known_errors": "An initial-state shift can have the wrong sign beside a defect: in our first 450 or so defects, r²SCAN's hole added 0.4 to 1.0 eV at a hydroxyl, and took 0.3 to 1.0 eV from a metal with trapped electrons, 0.2 ± 0.1 from a hydride's metal and 0.1 ± 0.2 from an O beside a vacancy. Beside a charged defect that was alone, with no free carriers, the shifts would be roughly 0.2 eV higher for each positive charge and lower for each negative one, which can be 100% of them, and that isn't added. The few drawn atoms leave the zero of the shifts with a hole unsure by about 0.04 eV, or 8% of a shift of 0.5 eV. In five defects' cells, a cutoff of 600 eV or four k-points moved r²SCAN's shifts by at most 0.01 eV, or 2% of their mean size. Between gases, such shifts were within about 5% of those of PySCF with all electrons, though each metal had only two or three gases. No larger cell was tried, and no second code has repeated a film.", "lab_check": "Against hydroxyls' measured O 1s shifts in eight crystalline hydroxides and oxyhydroxides, r²SCAN's were 14% (0.16 eV) off on average, mostly too small, which passes our bar of 25%. LAK's and HSE06's were 12% off. In amorphous InGaZnO₄, ZnGa₂O₄ and ZnAl₂O₄, seven separations of O 1s from a metal's line, less the same in that metal's own oxide, were 92% (0.23 eV) off in r²SCAN, which misses that bar, though the sources themselves scatter by 0.1 to 0.3 eV. The shifts of metal–metal bonds in GaSe and InSe had the right sign and were 33% too small, but are too few for a test. No shift at a vacancy or a hydride was checked.", "series": "XPS shifts: added H atoms in amorphous In–Ga–Zn oxide (In:Ga:Zn = 1:1:2)", "cell": {"name": "cell 7, site 125", "atoms_with_no_defect": "In18 Ga18 Zn36 O90", "side_Å": 12.91, "film's_density_g/cm³": 5.67}, "charge": "−1", "hydrogen_is": "a hydroxyl", "atoms_within_4_Å_of_the_defect_or_described_below,_by_their_numbers_in_this_cell,_xyz_in_Å": "H 162: 0.00 0.00 0.00; O 152: -0.10 -0.99 -0.11; O 133: 0.69 1.49 0.16; Ga 30: 1.65 -1.57 -0.22; Zn 39: -1.34 -1.61 1.29; Ga 27: 0.84 1.59 -1.77; Ga 23: 2.33 1.17 1.02; Zn 46: -0.80 2.91 0.05; O 150: 2.98 -0.39 0.23; O 90: -1.33 -0.59 2.96; Zn 51: 0.07 0.10 -3.39; O 99: 1.74 -2.64 1.30; O 97: -2.50 2.25 -0.80; O 125: -3.12 -1.58 0.54; O 122: 2.29 0.50 2.77; O 83: -0.01 3.29 -1.71; O 73: 2.30 -2.31 -1.77; O 89: 2.62 1.95 -2.23", "about_this_form": ["Its H is bonded as at charge +1, and metals nearby trap the two further electrons. Except in Ga-rich films with no In, such forms nearly always lie over their site's form at +1 in HSE06, even with the Fermi level at the conduction edge.", "The film doesn't go back once this defect is undone, so its changes include a lasting rearrangement."], "atoms": [{"line": "O 1s of atom 152", "is": "a hydroxyl's O", "neighbours_(and_how_many_O_each_metal_has)": "Ga at 1.85 Å (4 O), Zn at 1.97 Å (4 O); H at 0.996 Å", "from_the_defect_Å": 1.0, "in_the_perfect_film": "Ga at 1.85 Å (4 O), Ga at 1.87 Å (4 O), Zn at 1.90 Å (4 O)", "moved_from_there_Å": 1.89, "initial-state_shift_in_r²SCAN_eV": 0.4, "of_which_the_change_from_the_perfect_film_eV": -0.16, "shift_with_the_hole_eV": {"r²SCAN": 1.14, "LAK": 1.25, "HSE06": 1.17}}, {"line": "Zn 2p of atom 51", "is": "a metal with a share of the trapped electrons", "neighbours": "O at 2.07, 2.12 and 2.15 Å; nearest metal Ga at 2.34 Å", "from_the_defect_Å": 3.4, "in_the_perfect_film": "O at 1.90, 1.96, 1.97 and 2.11 Å; nearest metal Zn at 2.77 Å", "moved_from_there_Å": 0.17, "s_electrons_gained_in_r²SCAN": 0.11, "initial-state_shift_in_r²SCAN_eV": 0.94, "of_which_the_change_from_the_perfect_film_eV": 0.26, "shift_with_the_hole_eV": {"r²SCAN": 0.4, "LAK": 0.39, "HSE06": 0.35}}, {"line": "Ga 2p of atom 27", "is": "a metal with a share of the trapped electrons", "neighbours": "O at 1.87, 1.89 and 1.94 Å; nearest metal Zn at 2.34 Å", "from_the_defect_Å": 2.52, "in_the_perfect_film": "O at 1.81, 1.85, 1.85 and 1.87 Å; nearest metal Zn at 2.71 Å", "moved_from_there_Å": 0.47, "s_electrons_gained_in_r²SCAN": 0.1, "initial-state_shift_in_r²SCAN_eV": -0.23, "of_which_the_change_from_the_perfect_film_eV": -0.26, "shift_with_the_hole_eV": {"r²SCAN": -0.74, "LAK": -0.75, "HSE06": -0.81}}], "other_atoms_within_4_Å": {"columns": "the atom (and its neighbours), its distance from the defect in Å, its initial-state shift in r²SCAN, and the change in that from the perfect film, in eV", "rows": ["O 133 (Ga2Zn) 1.65 -0.03 0.08", "Ga 30 (4 O) 2.29 0.00 -0.36", "Zn 39 (4 O) 2.46 -0.40 -0.62", "Ga 23 (4 O) 2.80 -0.16 -0.15", "Zn 46 (4 O) 3.02 -0.01 -0.14", "O 150 (Ga2Zn, was InGa2Zn) 3.02 -0.27 -0.47", "O 90 (Ga2Zn) 3.30 0.21 -0.21", "O 99 (In2Ga, was In2GaZn) 3.42 -0.06 -0.94", "O 97 (InGaZn) 3.45 0.00 -0.09", "O 125 (InZn2) 3.54 -0.78 -0.17", "O 122 (In2Ga) 3.63 0.04 -0.06", "O 83 (Ga2Zn) 3.70 -0.40 -0.48", "O 73 (InGaZn) 3.71 0.15 -0.10", "O 89 (In2Ga) 3.96 -0.33 -0.30"]}, "initial-state_shifts_in_r²SCAN_of_the_cell's_89_O_other_than_a_hydroxyl's": {"mean_change_from_the_perfect_film_of_the_10_within_4_Å_eV": -0.27, "greatest_eV": {"here": 0.7, "at_the_same_sites_in_the_perfect_film": 0.88}, "number_over_+0.8_eV": {"here": 0, "at_the_same_sites_in_the_perfect_film": 2}}, "rough_addition_to_the_shifts_beside_the_defect_if_it_were_alone,_with_no_background_or_free_carriers,_as_a_point_charge_in_the_film's_calculated_static_permittivity_eV": -0.23, "mean_seconds_for_one_hole_on_16_vCPUs,_with_the_last_two_starting_from_r²SCAN's_orbitals": {"the start in PBEsol": 287, "r²SCAN": 511, "LAK": 572, "HSE06": 2980}, "run_times": ["r²SCAN ground state, with core levels and field gradients, in VASP, 2 runs (162 to 163 atoms): 701 to 710 s each on 16 vCPUs (AMD EPYC).", "single points with a core hole in r²SCAN, then LAK, then HSE06, in VASP, 3 runs (163 atoms): 3,118 to 5,306 s each on 16 vCPUs (AMD EPYC, Intel Xeon).", "LAK ground state, with core levels and field gradients, in VASP (163 atoms): 685 s on 16 vCPUs (AMD EPYC).", "HSE06 ground state, with core levels and field gradients, in VASP (163 atoms): 3,575 s on 16 vCPUs (AMD EPYC)."]}